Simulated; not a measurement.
{"formula": "ZnSe", "space_group": "F-43m", "property": "a dopant's or impurity's charge states, levels and formation energy", "of": {"defect": "Nb on Zn's site"}, "series": ["Guests on Zn's site in ZnSe (F-43m)", "Nb on Zn's site in different crystals"], "results": {"r²SCAN": {"method": {"name": "r²SCAN supercell at one k-point, searched from several starting structures in PBEsol, corrected for its size, and set against HSE06's band edges, with the energies of the states that are stable or nearly so from a larger supercell of 128 atoms", "program": "VASP 6.6.1 for the supercells and the alignment of the band edges, and our DFT code for the host's permittivities, gap in HSE06 and competing phases, with our own scripts for the search, the relaxations and the size correction", "known_error": "As it's run here, against 33 measured levels of 4d and 5d metals on a site (21 in Si or Ge), this method was 0.18 eV off on average, or 14% of the gap (35% at worst), and mostly too high, where guessing mid-gap is 26% off. Any that it didn't find in the gap (5) count as at its edge. That passed our mark. The tests of the method as it's run here weren't blind: the calculation, and our rules for which values count, were refined after results on those cases had been seen, though nothing was fitted to them. Formation energies were checked only for 8 interstitial 3d metals in Si, and were 0.43 eV (16%) from measured ones on average, and mostly too low.", "formation_energies": "They are VASP's, all raised by 0.01 eV, which is our DFT code's difference from it on single points at a charge of +1, each with its own elements. That is because VASP's PAW files here are lighter."}, "values": {"host_band_gap_in_HSE06_eV": 2.42, "stable_charges": [3, 2, 1, 0], "transition_levels": [{"charges": "+3/+2", "above_valence_band_eV": 0.14, "below_conduction_band_eV": 2.28}, {"charges": "+2/+1", "above_valence_band_eV": 0.49, "below_conduction_band_eV": 1.93}, {"charges": "+1/0", "above_valence_band_eV": 2.23, "below_conduction_band_eV": 0.19}], "formation_energy_with_fermi_level_at_valence_band_top_eV": {"+3": -0.17, "+2": -0.03, "+1": 0.46, "0": 2.68, "-1": 5.79}, "formation_energy_with_fermi_level_in_mid_gap_eV": 1.67, "growth_for_these_energies": {"favours_the_defect": "most", "chemical_potentials_from_elements_at_0_K_eV": {"Nb": -0.35, "Zn": -0.17}, "in_equilibrium_with": ["solid NbZn₂ from the Materials Project", "solid Nb₃Se₄ from the Materials Project"]}, "unpaired_electrons": {"+3": 0, "+2": 1, "+1": 2, "0": 3}, "capture_of_a_carrier": {"charge_before": 2, "captures": "electron", "zero_phonon_line_eV": 1.94, "relaxation_energy_eV": 0.3, "mean_phonon_energy_meV": 25, "huang_rhys_factor": 12.4, "classical_barrier_to_nonradiative_capture_eV": 2.18, "emission_peak_if_radiative_eV": 1.63, "emission_width_at_300_K_eV": 0.31}}, "bader_charges": {"method": "Bader's partition of r²SCAN's density in our DFT code, on VASP's structures and spins, in units of e. They are usually much smaller than formal charges.", "by_the_cell's_charge": {"+3": {"guest": 1.78, "atom_that_it_replaces": 0.84, "nearest_neighbours": [{"element": "Se", "count": 4, "mean_charge": -0.77, "in_the_perfect_crystal": -0.84}]}, "+2": {"guest": 1.65, "atom_that_it_replaces": 0.84, "nearest_neighbours": [{"element": "Se", "count": 4, "mean_charge": -0.83, "in_the_perfect_crystal": -0.84}]}, "+1": {"guest": 1.46, "atom_that_it_replaces": 0.84, "nearest_neighbours": [{"element": "Se", "count": 4, "mean_charge": -0.88, "in_the_perfect_crystal": -0.84}]}, "0": {"guest": 1.22, "atom_that_it_replaces": 0.84, "nearest_neighbours": [{"element": "Se", "count": 4, "mean_charge": -0.91, "in_the_perfect_crystal": -0.84}]}}}, "second_code": {"method": "Our DFT code repeated the stable states in r²SCAN as single points on VASP's structures and spins, with its own PAW files and its own energies of the elements. It then searched each for a lower electronic state, with the spin free and the atoms held. The structures, the band edges, any change in a larger supercell and any hydrogen-like estimate are taken from the first calculation, so those aren't checked.", "levels_above_valence_band": {"(+3/+2)": {"VASP_eV": 0.14, "dft_eV": 0.15, "difference_as_percent_of_the_gap": 0.2}, "(+2/+1)": {"VASP_eV": 0.49, "dft_eV": 0.5, "difference_as_percent_of_the_gap": 0.5}, "(+1/0)": {"VASP_eV": 2.23, "dft_eV": 2.23, "difference_as_percent_of_the_gap": 0.0}}, "formation_energy_from_the_elements_in_mid_gap": {"VASP_eV": 1.47, "dft_eV": 1.48, "difference_as_percent": 0.5}, "search_by_charge": {"+3": "It found no state more than 0.05 eV lower.", "+2": "It found no state more than 0.05 eV lower.", "+1": "It found no state more than 0.05 eV lower.", "0": "It found no state more than 0.05 eV lower."}}, "g0w0": {"method": "Our DFT code ran G₀W₀ from r²SCAN, without spin–orbit coupling, on the host's own cell, with a k-mesh of 4×4×4, and on the defect's closed shells, with the supercell's 54 sites and one k-point. A closed shell's quasiparticle gives the level with the atoms held, and our own code corrects that for the cell's size, taking its charge as a point. VASP's energy of the relaxation that follows is added where an electron leaves, and subtracted where one arrives. A level that takes several electrons at once is the mean of its steps. These levels weren't converged in the cell's size or checked against measurements, and a d or f level can depend strongly on the functional from which G₀W₀ starts.", "host's_gap_eV": 2.77, "levels": {"(+3/+2)": {"r²SCAN's_level_as_percent_of_HSE06's_gap": 6, "G₀W₀'s_level_above_its_valence_band_eV": 0.39, "as_percent_of_its_gap": 14, "steps": [{"from_charge": 3, "to_charge": 2, "G₀W₀'s_level_with_the_atoms_held_eV": 0.6, "r²SCAN's_relaxation_energy_eV": 0.26, "change_in_a_larger_supercell_eV": 0.04}]}}}}, "HSE06": {"method": {"name": "HSE06 supercell at one k-point, with the atoms relaxed from where r²SCAN left them after a search in PBEsol, and corrected for its size, with r²SCAN's changes of energy in a larger supercell of 128 atoms", "program": "Our DFT code, after the semilocal runs in VASP 6.6.1, with our own scripts for the search, the relaxations and the size correction", "known_error": "As it's run here, against 33 measured levels of 4d and 5d metals on a site (21 in Si or Ge), this method was 0.12 eV off on average, or 10% of the gap (32% at worst), and mostly too high, where guessing mid-gap is 26% off. Any that it didn't find in the gap (6) count as at its edge. That passed our mark. The tests of the method as it's run here weren't blind: the calculation, and our rules for which values count, were refined after results on those cases had been seen, though nothing was fitted to them."}, "values": {"host_band_gap_eV": 2.42, "stable_charges": [3, 2, 1, 0], "transition_levels": [{"charges": "+3/+2", "above_valence_band_eV": 0.03, "below_conduction_band_eV": 2.39}, {"charges": "+2/+1", "above_valence_band_eV": 0.4, "below_conduction_band_eV": 2.02}, {"charges": "+1/0", "above_valence_band_eV": 2.19, "below_conduction_band_eV": 0.23}]}}, "DD-RSH-CAM": {"method": {"name": "DD-RSH-CAM supercell at one k-point, with the atoms relaxed from where r²SCAN left them after a search in PBEsol, and corrected for its size, with r²SCAN's changes of energy in a larger supercell of 128 atoms", "program": "Our DFT code, after the semilocal runs in VASP 6.6.1, with our own scripts for the search, the relaxations and the size correction", "known_error": "As it's run here, against 31 measured levels of 4d and 5d metals on a site (21 in Si or Ge), this method was 0.17 eV off on average, or 13% of the gap (32% at worst), and mostly too high, where guessing mid-gap is 25% off. Any that it didn't find in the gap (6) count as at its edge. That passed our mark. It gave no value for 2 more. The tests of the method as it's run here weren't blind: the calculation, and our rules for which values count, were refined after results on those cases had been seen, though nothing was fitted to them."}, "values": {"host_band_gap_eV": 3.08, "stable_charges": [3, 2, 1, 0], "transition_levels": [{"charges": "+3/+2", "above_valence_band_eV": 0.18, "below_conduction_band_eV": 2.91}, {"charges": "+2/+1", "above_valence_band_eV": 0.6, "below_conduction_band_eV": 2.48}, {"charges": "+1/0", "above_valence_band_eV": 2.51, "below_conduction_band_eV": 0.58}], "capture_of_a_carrier": {"charge_before": 2, "captures": "electron", "zero_phonon_line_eV": 2.48, "relaxation_energy_eV": 0.33, "mean_phonon_energy_meV": 26, "huang_rhys_factor": 12.8, "classical_barrier_to_nonradiative_capture_eV": 3.5, "emission_peak_if_radiative_eV": 2.15, "emission_width_at_300_K_eV": 0.32}}}}, "formation_energy_from_the_elements_in_mid_gap": {"about": "The guest comes from its element at 0 K, and any atom that it replaces returns to its own, so no compound limits their chemical potentials. The Fermi level is in the middle of HSE06's gap, and each method has its own lowest charge there. The elements have r²SCAN's structures and magnetic orders in each method, but for weak moments and moves worth under 0.05 eV, and any change that r²SCAN found in a larger supercell is added in each. Unless it's noted otherwise, the r²SCAN and rev-vdW-DF2 values are VASP's, shifted by our DFT code's difference from it on single points in r²SCAN. The HSE06 value comes from the same code and supercells as its levels, with no dispersion forces. The rev-vdW-DF2 value comes from single points in VASP on r²SCAN's structures and spins, at each charge within 0.5 eV of the lowest in r²SCAN. HSE06's and rev-vdW-DF2's formation energies haven't been checked against measurements. HSE06's value rests on elemental Nb, and a hybrid is poorly suited to a metal with partly filled d bands.", "r²SCAN": {"program": "VASP, shifted towards our DFT code", "charge": 1, "energy_eV": 1.48}, "HSE06": {"program": "our DFT code", "charge": 1, "energy_eV": 1.49, "by_charge_with_fermi_level_at_valence_band_top_eV": {"+3": -0.15, "+2": -0.12, "+1": 0.28, "0": 2.48}}, "rev-vdW-DF2": {"program": "VASP, shifted towards our DFT code", "charge": 1, "energy_eV": 1.96}, "agreement": {"on_the_sign": "they agree", "spread_eV": 0.48, "spread_as_percent_of_the_mean_size": 29}}, "explaining_quantities": {"about": "These are for the first supercell, and the charges that came out stable, except those whose energy is only an estimate. Each functional relaxes from the last one's structure, and stops once it's predicted to gain under 8 meV more (16 in r²SCAN, after its first step), so distances may be a few hundredths of an Å off its own minimum, or still the last one's. One k-point can split bonds that should be equal, by as much as 6% for a soft centre in a narrow gap, and so a splitting of that size doesn't show a real distortion. A guest's move off its site may be false too. Orbitals are Kohn–Sham ones at the supercell's one k-point, which misses the band edges, and count from that functional's own valence-band top with no correction for the cell's charge, so they aren't transition levels. The nearest atoms needn't all be bonded.", "host_band_edges_on_r²SCAN's_structure_with_the_mean_potentials_aligned": {"r²SCAN": {"valence_band_top_eV": 0.0, "conduction_band_bottom_eV": 1.86}, "HSE06": {"valence_band_top_eV": -0.34, "conduction_band_bottom_eV": 2.08}}, "host_static_permittivity_in_r²SCAN_principal_values": [9.5, 9.5, 9.5], "r²SCAN": {"moments_and_shares": "within VASP's atomic spheres", "nearest_atoms_of_the_replaced_atom_Å": {"Se": [2.45, 2.45, 2.46, 2.46]}, "by_charge": {"+3": {"no_atom_moved_in_this_functional": true, "nearest_atoms_Å": {"Se": [2.42, 2.42, 2.44, 2.45]}, "guest_off_its_site_Å": 0.08, "largest_move_of_a_host_atom_Å": 0.19, "the_cell's_moment_μB": 0, "highest_filled_orbital": {"eV": -0.24, "percent_on_the_guest": 1}, "lowest_empty_orbital": {"eV": 0.76, "percent_on_the_guest": 69}}, "+2": {"no_atom_moved_in_this_functional": true, "nearest_atoms_Å": {"Se": [2.47, 2.48, 2.48, 2.48]}, "guest_off_its_site_Å": 0.08, "largest_move_of_a_host_atom_Å": 0.12, "the_cell's_moment_μB": 1, "moment_on_the_guest_μB": 0.76, "highest_filled_orbital": {"eV": 0.35, "percent_on_the_guest": 66}, "lowest_empty_orbital": {"eV": 0.79, "percent_on_the_guest": 70}}, "+1": {"nearest_atoms_Å": {"Se": [2.56, 2.56, 2.56, 2.57]}, "guest_off_its_site_Å": 0.06, "largest_move_of_a_host_atom_Å": 0.13, "the_cell's_moment_μB": 2, "moment_on_the_guest_μB": 1.45, "highest_filled_orbital": {"eV": 0.56, "percent_on_the_guest": 72}, "lowest_empty_orbital": {"eV": 2.15, "percent_on_the_guest": 69}}, "0": {"nearest_atoms_Å": {"Se": [2.57, 2.58, 2.59, 2.59]}, "guest_off_its_site_Å": 0.18, "largest_move_of_a_host_atom_Å": 0.29, "the_cell's_moment_μB": 3, "moment_on_the_guest_μB": 1.9, "highest_filled_orbital": {"eV": 1.91, "percent_on_the_guest": 68}, "lowest_empty_orbital": {"eV": 2.67, "percent_on_the_guest": 55}}}}, "HSE06": {"moments_and_shares": "Hirshfeld's and Voronoi's, in our DFT code", "nearest_atoms_of_the_replaced_atom_Å": {"Se": [2.45, 2.45, 2.46, 2.46]}, "by_charge": {"+3": {"nearest_atoms_Å": {"Se": [2.4, 2.41, 2.43, 2.43]}, "guest_off_its_site_Å": 0.07, "largest_move_of_a_host_atom_Å": 0.2, "the_cell's_moment_μB": 0, "highest_filled_orbital": {"eV": -0.28, "percent_on_the_guest": 1}, "lowest_empty_orbital": {"eV": 1.39, "percent_on_the_guest": 56}}, "+2": {"no_atom_moved_in_this_functional": true, "nearest_atoms_Å": {"Se": [2.47, 2.48, 2.48, 2.48]}, "guest_off_its_site_Å": 0.08, "largest_move_of_a_host_atom_Å": 0.12, "the_cell's_moment_μB": 1, "moment_on_the_guest_μB": 0.83, "highest_filled_orbital": {"eV": 0.11, "percent_on_the_guest": 49}, "lowest_empty_orbital": {"eV": 1.42, "percent_on_the_guest": 60}}, "+1": {"nearest_atoms_Å": {"Se": [2.54, 2.54, 2.54, 2.55]}, "guest_off_its_site_Å": 0.06, "largest_move_of_a_host_atom_Å": 0.11, "the_cell's_moment_μB": 2, "moment_on_the_guest_μB": 1.63, "highest_filled_orbital": {"eV": 0.4, "percent_on_the_guest": 57}, "lowest_empty_orbital": {"eV": 2.79, "percent_on_the_guest": 52}}, "0": {"no_atom_moved_in_this_functional": true, "nearest_atoms_Å": {"Se": [2.57, 2.58, 2.59, 2.59]}, "guest_off_its_site_Å": 0.18, "largest_move_of_a_host_atom_Å": 0.29, "the_cell's_moment_μB": 3, "moment_on_the_guest_μB": 2.26, "highest_filled_orbital": {"eV": 1.91, "percent_on_the_guest": 56}, "lowest_empty_orbital": {"eV": 3.32, "percent_on_the_guest": 38}}}}, "DD-RSH-CAM": {"moments_and_shares": "Hirshfeld's and Voronoi's, in our DFT code", "nearest_atoms_of_the_replaced_atom_Å": {"Se": [2.45, 2.45, 2.46, 2.46]}, "by_charge": {"+3": {"nearest_atoms_Å": {"Se": [2.4, 2.41, 2.43, 2.43]}, "guest_off_its_site_Å": 0.07, "largest_move_of_a_host_atom_Å": 0.19, "the_cell's_moment_μB": 0, "highest_filled_orbital": {"eV": -0.28, "percent_on_the_guest": 1}, "lowest_empty_orbital": {"eV": 1.83, "percent_on_the_guest": 56}}, "+2": {"nearest_atoms_Å": {"Se": [2.46, 2.47, 2.47, 2.47]}, "guest_off_its_site_Å": 0.07, "largest_move_of_a_host_atom_Å": 0.14, "the_cell's_moment_μB": 1, "moment_on_the_guest_μB": 0.84, "highest_filled_orbital": {"eV": 0.05, "percent_on_the_guest": 45}, "lowest_empty_orbital": {"eV": 1.95, "percent_on_the_guest": 59}}, "+1": {"nearest_atoms_Å": {"Se": [2.53, 2.53, 2.54, 2.54]}, "guest_off_its_site_Å": 0.06, "largest_move_of_a_host_atom_Å": 0.11, "the_cell's_moment_μB": 2, "moment_on_the_guest_μB": 1.64, "highest_filled_orbital": {"eV": 0.29, "percent_on_the_guest": 53}, "lowest_empty_orbital": {"eV": 3.33, "percent_on_the_guest": 50}}, "0": {"nearest_atoms_Å": {"Se": [2.55, 2.56, 2.56, 2.57]}, "guest_off_its_site_Å": 0.21, "largest_move_of_a_host_atom_Å": 0.3, "the_cell's_moment_μB": 3, "moment_on_the_guest_μB": 2.27, "highest_filled_orbital": {"eV": 1.98, "percent_on_the_guest": 55}, "lowest_empty_orbital": {"eV": 3.92, "percent_on_the_guest": 39}}}}}, "structure": {"host": {"relaxed_in": "r²SCAN", "relaxed_by": "our DFT code", "cell": {"a": 5.667}, "sites": [["Zn", "4a", 0, 0, 0], ["Se", "4c", 0.25, 0.25, 0.25]], "starting_structure": "a measured one from the Crystallography Open Database"}, "defect_in_r²SCAN": {"supercell_vectors_Å": [[-8.5, 0.0, 8.5], [0.0, 8.5, 8.5], [-8.5, 8.5, 0.0]], "the_16_nearest_atoms_from_the_guest_by_charge_Å": {"+3": [["Se", -1.37, 1.45, -1.36], ["Se", 1.36, 1.48, 1.36], ["Se", 1.43, -1.34, -1.45], ["Se", -1.46, -1.34, 1.43], ["Zn", 2.9, -2.83, 0.08], ["Zn", 0.08, -2.84, 2.91], ["Zn", -0.11, -2.83, -2.93], ["Zn", -2.93, -2.83, -0.11], ["Zn", 2.9, -0.01, 2.9], ["Zn", 2.91, 0.19, -2.94], ["Zn", -2.94, 0.19, 2.91], ["Zn", -2.94, -0.02, -2.93], ["Zn", 2.91, 3.01, -0.13], ["Zn", -0.13, 3.01, 2.92], ["Zn", 0.1, 3.0, -2.93], ["Zn", -2.95, 3.02, 0.11]], "+2": [["Se", -1.42, 1.48, -1.39], ["Se", 1.41, 1.49, 1.38], ["Se", -1.51, -1.36, 1.42], ["Se", 1.48, -1.37, -1.44], ["Zn", 0.05, -2.8, 2.88], ["Zn", -0.07, -2.8, -2.9], ["Zn", 2.9, -2.82, 0.06], ["Zn", -2.92, -2.81, -0.08], ["Zn", 2.88, 0.03, 2.88], ["Zn", -2.9, 0.02, -2.9], ["Zn", 2.89, 0.16, -2.91], ["Zn", -2.91, 0.16, 2.89], ["Zn", 2.87, 2.97, -0.09], ["Zn", -2.89, 2.96, 0.07], ["Zn", -0.09, 2.98, 2.89], ["Zn", 0.06, 2.98, -2.91]], "+1": [["Se", 1.49, -1.44, -1.5], ["Se", -1.5, -1.44, 1.49], ["Se", 1.46, 1.52, 1.46], ["Se", -1.46, 1.52, -1.46], ["Zn", 2.88, -2.82, 0.03], ["Zn", 0.03, -2.83, 2.88], ["Zn", -0.04, -2.82, -2.89], ["Zn", -2.89, -2.82, -0.05], ["Zn", 2.87, 0.03, 2.87], ["Zn", -2.88, 0.03, -2.88], ["Zn", -2.89, 0.1, 2.87], ["Zn", 2.87, 0.1, -2.89], ["Zn", -0.05, 2.93, 2.86], ["Zn", 2.86, 2.93, -0.05], ["Zn", -2.87, 2.93, 0.04], ["Zn", 0.03, 2.93, -2.87]], "0": [["Se", -1.53, 1.37, -1.54], ["Se", 1.59, 1.27, 1.59], ["Se", -1.35, -1.6, 1.52], ["Se", 1.52, -1.6, -1.35], ["Zn", -2.81, 2.71, 0.07], ["Zn", 0.08, 2.71, -2.82], ["Zn", 0.09, 2.68, 2.93], ["Zn", 2.93, 2.68, 0.09], ["Zn", -2.82, -0.22, -2.83], ["Zn", -2.76, -0.16, 2.91], ["Zn", 2.91, -0.16, -2.77], ["Zn", -2.76, -2.98, 0.08], ["Zn", 0.08, -2.98, -2.76], ["Zn", 2.91, -2.99, 0.08], ["Zn", 0.08, -2.99, 2.91], ["Zn", 2.95, -0.2, 2.95]]}}}, "notes": {"on all the methods": ["Charges from +3 to −1 were calculated, in a supercell of 54 atoms whose images lie 12.0 Å apart. There, at one mean-value k-point, away from Γ, VASP relaxed 43 defect structures with PBEsol, and then, with r²SCAN, the best at each charge that the defect held. A relaxation stops, often at its first step in the second functional, once it is predicted to gain under 4 meV more in the first or 8 meV in the second (16 after its first step), and that gain is counted. One that runs out of steps may have up to 50 meV left. The size correction (after Kumagai and Oba) uses a static permittivity of 9.5. Of the structures in PBEsol, 24 began from random distortions, at charges of +3, +2, +1 and 0. Where PBEsol left other forms near the best there, the lowest few were relaxed in r²SCAN too. That stage found no clearly lower state that is counted. Afterwards the best structure was relaxed again in r²SCAN with another net moment: 2 μB at −1 and 4 μB at −1. Such starting structures were picked by the spins that a hybrid or a second code had found in a first pass, by close d orbitals, or by the next charge's new spin. That gave a lower state, in the first supercell by 0.56 eV at −1 (from 0 to 4 μB).", "Only the nearest neighbours are listed, so longer bonds may be left out.", "Every value leaves out spin–orbit coupling, which in r²SCAN narrows the host's gap by 0.12 eV (7%).", "The host was relaxed with its symmetry kept. On a coarser k-mesh that both codes took, VASP's gap with the supercell's PAW files differs from our DFT code's in HSE06 by −0.020 eV (−0.8%), and in DD-RSH-CAM by −0.033 eV (−1.1%).", "DD-RSH-CAM's share of exact exchange comes from the electronic permittivity in r²SCAN, and wasn't made self-consistent. Fitted to the screening in the random-phase approximation on r²SCAN's bands, its inverse range is 1.23 Å⁻¹.", "The search can still miss a lower structure. In 91 settled defects of a random sample, twelve further random starting structures at each charge that they held lowered the least energy at some Fermi level by over 0.1 eV in 11, in r²SCAN's first supercell. The median of those falls was 0.4 eV (17% of the gap), and the largest 1.9 eV. Counting unstable charges too, 27 of 424 states fell by over 0.1 eV. This record's values include no such further random structures.", "To scale any error here, 0.1 eV is 4.1% of this crystal's gap in HSE06. The tests and other runs of ours that the methods' notes cite mostly used earlier builds of the programs."], "on r²SCAN": ["Aligned by the mean electrostatic potential, HSE06's valence-band top lies 0.34 eV below r²SCAN's, and its conduction-band bottom 0.22 eV above r²SCAN's, whose gap is 1.86 eV with the supercell's settings. Unless it is said below, a deep level stays put while those edges move, so its depth changes by that edge's shift.", "With r²SCAN, VASP also relaxed the states that are stable or nearly so in a larger supercell, of 128 atoms whose images lie 16.0 Å apart, and corrected them likewise. That changed their energies by −0.01 eV at +3, +0.03 eV at +2, +0.02 eV at +1 and +0.02 eV at 0. The results include those changes, while the structures and the relaxation that follows a capture are the first cell's. Any other charge takes the change of the nearest one that was repeated. Counting from the valence-band top, the first cell alone gave (+3/+2) at 0.10 eV; (+2/+1) at 0.50 eV; (+1/0) at 2.22 eV.", "At a charge of +3, it has 4 Se at 2.42 to 2.45 Å, where Zn had 4 Se at 2.45 Å. At a charge of +2, with one unpaired electron and 86% of the atoms' spin on one Nb, it has 4 Se at 2.48 Å, where Zn had 4 Se at 2.45 Å. At a charge of +1, with two unpaired electrons and 89% of the atoms' spin on one Nb, it has 4 Se at 2.56 Å, where Zn had 4 Se at 2.45 Å. At a charge of 0, with three unpaired electrons and 87% of the atoms' spin on one Nb, it has 4 Se at 2.58 Å, where Zn had 4 Se at 2.45 Å.", "At a charge of +2 the defect can capture an electron from the conduction-band bottom, which frees 1.94 eV. The atoms then move, by 2.1 amu^½ Å in mass-weighted distance, and give 0.30 eV to phonons, so the emission peaks at 1.63 eV. Of that relaxation, 0.08 eV is the correction for the cell's size, mostly for the ions' polarisation beyond it. The motion and its forces are only those within the cell. By the forces that set off that motion, the phonons' mean energy is 25 meV, and so the Huang–Rhys factor is 12. That makes the band 0.20 eV wide at half its height in the cold, and 0.31 eV at 300 K. The two states' parabolas cross 2.2 eV up, which is the classical barrier to capture without light. Any error in HSE06's gap passes into these energies. Stiff modes rule the phonons' mean energy, so the Huang–Rhys factor is a lower bound. This isn't the light of a transition within Nb's own d or f shells, which wasn't calculated. In our tests of an earlier version of this method in GaN, emission peaks were 0.15 to 0.9 eV too low, or 4 to 26% of its gap.", "Where Nb has a partly filled d or f shell, its levels are less sure, since r²SCAN misplaces such a shell. That near the valence-band top, and at so high a charge, (+3/+2) may not lie in the gap at all, given the error of the correction for the cell's size.", "With the Fermi level less than 0.06 eV above the valence-band top its energy is below zero, so it would form until it had pushed the Fermi level back.", "The size correction reaches 2.0 eV in the first supercell, so the energy at a charge of +3 is less sure. The level (+3/+2) lies inside r²SCAN's own valence band, and would leave the gap if it moved with that edge to HSE06's. HSE06 often makes so wide a gap too narrow, by a few tenths of an eV or, in the widest, by over 2 eV, so levels may lie further from one edge or both than is given, and one just inside the true gap may be missed. The edges' error also passes into the formation energies of charged states, and of those with a shallow or localised carrier.", "The chemical potentials rest on energies at 0 K in r²SCAN, by our DFT code, of the elements, the host and any competing phases, each relaxed within its symmetry and searched for lower magnetic states in small cells. Those phases were picked from lists of known and predicted crystals by earlier calculations and learned potentials' estimates, so one may have been missed. Unmeasured cells that seem to be only the host with a little of the guest weren't counted."], "on HSE06": ["Our DFT code then relaxed the perfect cell and six of the defect's structures in HSE06, on the same lattice. The perfect cell's atoms hardly moved. The valence-band top is the perfect cell's highest level, moved by HSE06's step from its k-point to the true top, and the gap of 2.4 eV is HSE06's by our DFT code.", "At each structure's end our DFT code searched for a lower electronic state, with the net spin free. The atoms were held in that search, so it can miss a state that is lower only once they have moved. For the states that count it found none more than 0.03 eV lower.", "With r²SCAN, VASP also relaxed the states that are stable or nearly so in a larger supercell, of 128 atoms whose images lie 16.0 Å apart, and corrected them likewise. That changed their energies by −0.01 eV at +3, +0.03 eV at +2, +0.02 eV at +1 and +0.02 eV at 0. HSE06 wasn't run in that cell, and its energies at those charges are given the same changes. Any other charge takes the change of the nearest one that was repeated.", "No negative state was found to be stable in the gap.", "Counting from the valence-band top, the study from r²SCAN's energies, in the same gap, has (+3/+2) at 0.14 eV; (+2/+1) at 0.49 eV; (+1/0) at 2.23 eV.", "At a charge of +3, it has 4 Se at 2.40 to 2.43 Å, where Zn had 4 Se at 2.45 Å. At a charge of +2, with one unpaired electron and 82% of the atoms' spin on one Nb, it has 4 Se at 2.48 Å, where Zn had 4 Se at 2.45 Å. At a charge of +1, with two unpaired electrons and 81% of the atoms' spin on one Nb, it has 4 Se at 2.54 Å, where Zn had 4 Se at 2.45 Å. At a charge of 0, with three unpaired electrons and 76% of the atoms' spin on one Nb, it has 4 Se at 2.58 Å, where Zn had 4 Se at 2.45 Å.", "The defect's own relaxation in HSE06 gained 0.01 eV at +3, 0.00 eV at +2, 0.02 eV at +1, 0.00 eV at 0 and 0.01 eV at −1.", "Of that relaxation, 0.08 eV is the correction for the cell's size, mostly for the ions' polarisation beyond it. The motion and its forces are only those within the cell. By the forces that set off that motion, the phonons' mean energy is 25 meV, and so the Huang–Rhys factor is 12. That makes the band 0.20 eV wide at half its height in the cold, and 0.30 eV at 300 K. The two states' parabolas cross 2.6 eV up, which is the classical barrier to capture without light. Any error in HSE06's gap passes into these energies. Stiff modes rule the phonons' mean energy, so the Huang–Rhys factor is a lower bound. This isn't the light of a transition within Nb's own d or f shells, which wasn't calculated. This hybrid's light, as it's calculated here, wasn't checked against measurement.", "Where Nb has a partly filled d or f shell, its levels are less sure, since its starting structures and spins come from semilocal functionals, and a hybrid too can misplace such a shell. That near the valence-band top, and at so high a charge, (+3/+2) may not lie in the gap at all, given the error of the correction for the cell's size.", "HSE06 often makes so wide a gap too narrow, by a few tenths of an eV or, in the widest, by over 2 eV, so levels may lie further from one edge or both than is given, and one just inside the true gap may be missed."], "on DD-RSH-CAM": ["Our DFT code then relaxed the perfect cell and seven of the defect's structures in DD-RSH-CAM, on the same lattice. The perfect cell's atoms hardly moved. The valence-band top is the perfect cell's highest level, moved by DD-RSH-CAM's step from its k-point to the true top, and the gap of 3.1 eV is DD-RSH-CAM's by our DFT code. DD-RSH-CAM's share of exact exchange falls from 100% at short range to 16% at long range, which is the inverse of the crystal's electronic permittivity, and is half way between at 0.4 Å.", "At each structure's end our DFT code searched for a lower electronic state, with the net spin free. The atoms were held in that search, so it can miss a state that is lower only once they have moved. For the states that count it found none more than 0.03 eV lower.", "With r²SCAN, VASP also relaxed the states that are stable or nearly so in a larger supercell, of 128 atoms whose images lie 16.0 Å apart, and corrected them likewise. That changed their energies by −0.01 eV at +3, +0.03 eV at +2, +0.02 eV at +1 and +0.02 eV at 0. DD-RSH-CAM wasn't run in that cell, and its energies at those charges are given the same changes. Any other charge takes the change of the nearest one that was repeated.", "As the Fermi level rises through the gap, the defect's charge goes from +3 to +2, then +1, then 0. (+3/+2) lies 0.18 eV above the valence-band top and 2.91 eV below the conduction-band bottom. (+2/+1) lies 0.60 eV above the valence-band top and 2.48 eV below the conduction-band bottom. (+1/0) lies 2.51 eV above the valence-band top and 0.58 eV below the conduction-band bottom. No negative state was found to be stable in the gap.", "Counting from the valence-band top, the study from r²SCAN's energies, in HSE06's gap of 2.4 eV, has (+3/+2) at 0.14 eV; (+2/+1) at 0.49 eV; (+1/0) at 2.23 eV. That puts (+3/+2) 2.28 eV, (+2/+1) 1.94 eV and (+1/0) 0.19 eV below HSE06's conduction-band bottom.", "At a charge of +3, it has 4 Se at 2.40 to 2.43 Å, where Zn had 4 Se at 2.45 Å. At a charge of +2, with one unpaired electron and 83% of the atoms' spin on one Nb, it has 4 Se at 2.47 Å, where Zn had 4 Se at 2.45 Å. At a charge of +1, with two unpaired electrons and 82% of the atoms' spin on one Nb, it has 4 Se at 2.53 Å, where Zn had 4 Se at 2.45 Å. At a charge of 0, with three unpaired electrons and 76% of the atoms' spin on one Nb, it has 4 Se at 2.56 Å, where Zn had 4 Se at 2.45 Å.", "The defect's own relaxation in DD-RSH-CAM gained 0.03 eV at +3, 0.01 eV at +2, 0.04 eV at +1, 0.01 eV at 0 and 0.01 eV at −1.", "At a charge of +2 the defect can capture an electron from the conduction-band bottom, which frees 2.48 eV. The atoms then move, by 2.1 amu^½ Å in mass-weighted distance, and give 0.33 eV to phonons, so the emission peaks at 2.15 eV. Of that relaxation, 0.07 eV is the correction for the cell's size, mostly for the ions' polarisation beyond it. The motion and its forces are only those within the cell. By the forces that set off that motion, the phonons' mean energy is 26 meV, and so the Huang–Rhys factor is 13. That makes the band 0.22 eV wide at half its height in the cold, and 0.32 eV at 300 K. The two states' parabolas cross 3.5 eV up, which is the classical barrier to capture without light. Any error in DD-RSH-CAM's gap passes into these energies. Stiff modes rule the phonons' mean energy, so the Huang–Rhys factor is a lower bound. This isn't the light of a transition within Nb's own d or f shells, which wasn't calculated. This hybrid's light, as it's calculated here, wasn't checked against measurement.", "Where Nb has a partly filled d or f shell, its levels are less sure, since its starting structures and spins come from semilocal functionals, and a hybrid too can misplace such a shell. That near the valence-band top, and at so high a charge, (+3/+2) may not lie in the gap at all, given the error of the correction for the cell's size."]}, "run_times": ["HSE06 single point, with a search for lower states, in our DFT code, 2 runs (54 atoms): 165 to 433 s each on 8 vCPUs (AMD EPYC, Intel Xeon).", "HSE06 relaxation, with a search for lower states, in our DFT code, 7 runs (54 atoms): 67 to 997 s each on 8 vCPUs (AMD EPYC, Intel Xeon).", "HSE06 band edges of the host in our DFT code (2 atoms): 4 s on 16 vCPUs (AMD EPYC).", "DD-RSH-CAM single point, with a search for lower states, in our DFT code, 2 runs (54 atoms): 207 to 322 s each on 8 vCPUs (AMD EPYC).", "DD-RSH-CAM relaxation, with a search for lower states, in our DFT code, 8 runs (54 atoms): 143 to 6,832 s each on 8 vCPUs (AMD EPYC, Intel Xeon).", "DD-RSH-CAM band edges of the host in our DFT code (2 atoms): 8 s on 16 vCPUs (AMD EPYC).", "HSE06 single point of a reference in our DFT code, 2 runs (1 to 2 atoms): 15 to 20 s each on 8 vCPUs (AMD EPYC).", "r²SCAN single point, with a search for lower states, in our DFT code, 5 runs (54 atoms): 35 to 178 s each on 8 vCPUs (AMD EPYC, Intel Xeon).", "r²SCAN single point of a reference in our DFT code, 2 runs (1 to 2 atoms): 4 to 13 s each on 8 vCPUs (AMD EPYC, Intel Xeon).", "G₀W₀ of the host in our DFT code (2 atoms): 6 s on 16 vCPUs (AMD EPYC).", "G₀W₀ of a doped supercell in our DFT code (54 atoms): 56 s on 16 vCPUs (AMD EPYC)."]}